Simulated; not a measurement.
{"formula": "SrCoRhAs2", "space_group": "I-4m2", "property": "magnetocrystalline anisotropy and orbital moments", "method": {"name": "r²SCAN with spin–orbit coupling, in the projected form, by second variation, summed by tetrahedra", "program": "dft", "known_error": "On 20 ferromagnetic metals in our tests, given their measured structures and orders, it had the measured easy direction for 16 and the anisotropy constant within a factor of two for 10, but another order can reverse its sign. r²SCAN has no unique form for spins that can tilt. On 60 random magnets with small cells, in the DFT code but with smearing, older PAW data and coarser k-meshes, the spin–orbit part in its multicollinear form, which we trust less, differed from the projected form's by a median of 21%, and had the other sign for 6. In the projected form, second variation came within 10% of self-consistent runs for 56 of the 58 of those that had both."}, "notes": ["In the calculated order, spins are opposed in all of the Co–Co pairs at 4.08 Å and in none at 5.77 Å. The real crystal's pattern can be another.", "The anisotropy is for 0 K, and includes the dipolar energy. We haven't tested the orbital moments against measurements.", "The remaining notes are on the crystal's structure and ground state.", "r²SCAN puts the magnetic metals Cr, Fe and Co too low in energy beside many of their compounds, so one that has been made can seem unstable, most of all where that element is among its competing phases.", "r²SCAN can give a metal moments that are too large, or that the real one lacks, and can choose the wrong order."], "structure": {"cell": {"a": 4.082, "c": 11.632}, "sites": [["Sr", "2a", 0, 0, 0], ["Co", "2c", 0, 0.5, 0.25], ["Rh", "2d", 0, 0.5, 0.75], ["As", "4e", 0, 0, 0.358]], "relaxed_in": "r²SCAN", "starting_structure": "a calculated one from the Alexandria database"}, "values": {"anisotropy_constant_MJ_per_m3": -0.32, "anisotropy_energy_meV_per_magnetic_atom": -0.2, "easy_plane_at_right_angles_to": "c", "direction_is_clear_of_the_k_point_error": true, "orbital_moments_μB": {"spins along c": {"Co": 0.051}, "spins along [110]": {"Co": 0.066}}}, "ground_state": {"method": "r²SCAN", "program": "dft", "energy_above_hull_meV_per_atom": 7, "magnetic_order": "antiferromagnetic"}, "notes_on_the_results": {"notes": ["Spin–orbit coupling is added to the collinear state by second variation. In r²SCAN the spin moments within atomic spheres are Co ±1.48 μB.", "The spins lie in the plane at right angles to c. Along c they cost 0.195 meV per magnetic atom more, so K = −0.323 MJ/m³, to within about 0.014 from the k-points and how they are summed. The order has less symmetry than the crystal, and this is for the domain whose spins are reversed by the shortest step along [1 −1 1] and kept by that along [111].", "In meV per magnetic atom, the energy along [110] less that along c is made of −0.181 from spin–orbit coupling in second variation with smearing, −0.016 from removing the smearing and +0.002 from the dipolar fields between the atoms (without a sample's shape). Half the change in each element's spin–orbit energy is Sr −0.016, Co −0.140, Rh −0.036, As +0.014. That splits what two elements cause together equally between them, and would add up to the first part if second order were exact.", "Orbital moments are means over a site's atoms, projected on orthogonalised (Löwdin) atomic orbitals, in second variation, and positive where parallel to the atom's spin.", "The dipolar part is summed over the spin density of the run without spin–orbit coupling. It leaves out each atom's field on itself, taking an atom to be all the points that lie nearest to it. With touching spheres as the atoms, it would be +0.001 meV per magnetic atom, in place of +0.002.", "In its projected form, r²SCAN sees the spin density only along the direction that is being tested, so a tilt of the spins away from that direction has no exchange field.", "The finest k-mesh has 2,048 points. The directions' energies are summed on it by tetrahedra, which have no smearing but converge more slowly with the k-mesh. The density, the spin and orbital moments and the elements' shares have a Gaussian smearing of 0.1 eV. The PAW data and the cutoff, of 561 eV, are the defaults of the DFT code."]}, "run_times": {"this_property": ["r²SCAN single point (10 atoms, 256 k-points, spin-polarised): 23 s on 8 vCPUs (Intel Xeon).", "NumPy and SciPy, dipolar sum over the spin density: 3 s on 8 vCPUs (Intel Xeon).", "r²SCAN single point with force-theorem magnetic anisotropy, continued from the converged state, 2 runs (10 atoms, 256 k-points, spin-polarised): 83 s and 5.5 min (2,048-point k-mesh for the non-self-consistent bands) on 8 vCPUs (Intel Xeon).", "Together these used 59 vCPU-minutes."]}}